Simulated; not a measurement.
{"material": "amorphous Sb₂₀Ge₁₉S₄₅Te₁₆", "family": "infrared chalcogenide glasses", "design": {"base": "S", "second": "Te", "second_percent": 16, "third": "Sb", "third_percent": 20, "fourth": "Ge", "fourth_percent": 19}, "nominal_atomic_percent": {"Ge": 19.0, "S": 45.0, "Sb": 20.0, "Te": 16.0}, "method": "One cell of this glass, which learned potentials quenched from the melt and DFT then relaxed. One cell's values scatter about the glass's. The melts were cooled under a load, which was chosen to bring six trial glasses near their measured densities. So fast a quench leaves more disorder than a real glass has, and the composition may really crystallise or unmix. VASP then calculated the cells in r²SCAN+rVV10 at one k-point, without spin. A cell counts as relaxed if no force is over 0.15 eV/Å. A learned potential proposes how the ions follow a strain or a field, and directions in which it slides are pinned. That can leave one cell's modulus a fifth too high. The moduli are Voigt's averages, an upper bound. Neighbours are counted within 0.4 Å of the sum of their covalent radii but not across four-membered rings, and their means are over the atoms. The mean bond length averages each kind of bond's median. The formation energy is from the elements' crystals and molecules, whose runs had their own cutoff and k-meshes, with no correction. The electrons' responses are plain r²SCAN's. The spectrum is of independent electrons on a finer mesh, with the empty bands raised by HSE06's shift. Tauc's line is fitted where α is 100,000 to 400,000 per cm. The index is at 1550 nm, from that spectrum alone. The index leaves out the defects' absorption, below the Tauc gap or under 0.25 eV in r²SCAN. A nearly gapless cell's index can be a fifth from the others'.", "check_against_measurements": {"summary": "Against measurements on chalcogenide films and glasses, this method's mean error, and its root-mean-square error in a change, were: density 3% low and 4% (32 cases, and 1 with no value); Young's modulus 14% low and 20% (32 cases); index 7% high and 11% (18 cases); dielectric constant κ 4% high and 24% (8 cases, and 2 with no value); Tauc gap 22% low and 29% (27 cases). Over amorphous materials of all sorts, they were 1% high and 2% for 50 bond lengths, and 1% high and 13% for 53 coordination numbers. Between like materials the Tauc gap did no better than predicting no change. There were too few cases to judge dielectric constant κ. No formation energy or thermal conductivity was compared.", "properties": {"density": {"bar": "met", "least_change_taken_as_resolved": "10%"}, "Young's modulus": {"bar": "missed, with an error in a change of 20%, against a bar of 13% and 44% for predicting no change", "least_change_taken_as_resolved": "22%"}, "refractive index": {"bar": "missed, with an error in a change of 11%, against a bar of 3.5% and 22% for predicting no change", "least_change_taken_as_resolved": "13%"}, "mean bond length": {"bar": "missed, with an error in a change of 2.7% among films, against a bar of 2% and 22% for predicting no change", "least_change_taken_as_resolved": "4%"}, "mean coordination number": {"bar": "missed, with an error in a change of 13% (15% among films), against a bar of 10% and 69% for predicting no change", "least_change_taken_as_resolved": "17%"}}, "failed": {"Tauc gap, between like materials": "an error in a change of 29%, against a bar of 9% and 24% for predicting no change"}}, "doubts": ["Its gap in r²SCAN is under 0.25 eV on the spectrum's finer mesh, and defect levels often inflate such a cell's ε∞, which here is 8.6."], "atoms_in_the_cell": {"Ge": 19, "S": 45, "Sb": 20, "Te": 16}, "density_g_per_cm3": 4.136, "youngs_modulus_gpa": 15.52, "mean_coordination": 2.54, "mean_bond_length_angstrom": 2.462, "formation_energy_ev_per_atom": -0.164, "refractive_index": 2.871, "tauc_gap_ev": 1.327, "bulk_modulus_gpa": 13.67, "shear_modulus_gpa": 5.92, "electronic_dielectric_constant": 8.555, "hse06_gap_between_levels_at_gamma_ev": 0.969, "failures": ["It gave no ions' response. The learned potential, which proposes the ions' moves, kept sliding into other minima."], "structure_from_the_learned_potential": {"cubic_cell_side_angstrom": 14.278, "positions_angstrom": {"Ge": [[1.911, 5.095, 4.786], [3.211, 11.524, 10.107], [2.448, 14.074, 1.767], [6.777, 8.154, 1.133], [1.429, 10.754, 7.137], [10.591, 1.013, 7.758], [1.278, 2.583, 3.26], [2.282, 7.997, 8.27], [14.102, 7.616, 13.849], [3.22, 7.374, 0.562], [9.841, 13.296, 12.66], [11.094, 4.239, 6.941], [3.769, 3.212, 10.015], [7.309, 11.008, 13.177], [10.058, 6.352, 4.915], [0.195, 3.328, 10.088], [11.509, 12.606, 9.727], [2.028, 5.539, 11.982], [11.049, 3.154, 11.073]], "S": [[12.935, 13.062, 11.385], [7.203, 10.527, 5.012], [3.449, 9.321, 9.935], [9.451, 0.47, 1.862], [3.563, 5.519, 13.624], [13.834, 2.473, 1.821], [9.022, 4.581, 6.225], [0.548, 3.357, 5.211], [1.721, 12.447, 8.607], [0.592, 3.856, 12.267], [7.3, 7.26, 13.45], [9.718, 8.181, 6.694], [6.029, 1.033, 2.868], [0.072, 5.004, 8.644], [2.739, 4.25, 2.832], [6.25, 10.162, 11.412], [6.701, 8.374, 8.188], [12.686, 1.984, 10.023], [1.927, 1.978, 9.541], [11.797, 2.225, 6.279], [10.705, 4.481, 2.493], [9.461, 7.939, 10.684], [6.481, 5.906, 10.319], [12.192, 5.649, 5.541], [9.913, 11.263, 2.951], [11.488, 10.414, 9.569], [0.844, 7.431, 11.853], [3.881, 12.399, 1.649], [9.501, 10.735, 12.63], [2.241, 0.633, 3.801], [9.538, 13.449, 10.309], [11.582, 5.306, 11.143], [2.768, 1.453, 0.31], [12.63, 6.029, 14.237], [6.265, 4.315, 4.528], [3.624, 9.233, 13.706], [0.268, 9.218, 8.189], [1.172, 7.511, 1.393], [5.321, 13.33, 5.933], [12.278, 13.47, 7.764], [0.443, 13.295, 1.064], [3.124, 5.381, 10.045], [6.682, 10.389, 0.944], [3.539, 5.202, 6.29], [8.481, 7.721, 2.492]], "Sb": [[7.395, 13.454, 2.123], [11.249, 12.123, 5.686], [2.367, 9.364, 4.035], [0.35, 1.253, 14.107], [7.404, 8.229, 5.826], [9.764, 4.696, 0.233], [11.195, 13.0, 1.741], [4.458, 3.08, 5.488], [7.107, 11.988, 6.984], [7.821, 2.667, 3.536], [9.003, 10.232, 10.128], [14.048, 10.872, 11.235], [12.844, 5.716, 2.461], [8.546, 6.761, 8.72], [3.987, 0.074, 7.699], [7.403, 4.172, 11.818], [5.472, 7.759, 11.854], [10.172, 9.216, 1.477], [12.061, 5.938, 8.817], [2.134, 10.864, 0.636]], "Te": [[5.254, 13.151, 9.866], [0.687, 7.336, 5.091], [12.2, 8.422, 3.181], [7.273, 3.772, 1.016], [2.055, 12.357, 12.374], [3.773, 9.679, 6.522], [5.577, 2.613, 8.141], [12.497, 13.995, 4.037], [13.142, 10.031, 13.813], [8.825, 2.841, 9.752], [4.849, 7.11, 2.538], [10.889, 2.22, 13.471], [7.056, 13.594, 13.328], [0.508, 11.403, 4.826], [8.944, 13.819, 5.747], [5.116, 2.525, 12.111]]}}, "structure_relaxed_by_dft": {"cubic_cell_side_angstrom": 14.31, "positions_angstrom": {"Ge": [[2.055, 5.15, 5.248], [3.141, 11.835, 10.104], [2.401, 0.126, 1.892], [6.746, 8.092, 0.908], [1.452, 11.029, 7.102], [10.68, 0.952, 7.754], [1.23, 2.656, 3.802], [1.704, 8.199, 8.466], [14.154, 7.831, 14.004], [3.2, 7.161, 0.435], [9.876, 13.358, 12.795], [11.085, 4.203, 6.805], [4.0, 3.673, 9.471], [7.199, 11.102, 13.231], [10.129, 6.476, 4.805], [0.283, 3.328, 9.856], [11.549, 12.546, 9.908], [1.765, 5.613, 11.966], [11.151, 3.05, 10.899]], "S": [[13.007, 13.102, 11.502], [6.849, 10.192, 4.868], [3.011, 9.616, 10.103], [9.668, 0.323, 1.984], [2.941, 5.174, 13.816], [13.676, 2.563, 2.602], [9.03, 4.669, 6.124], [0.76, 3.398, 5.844], [1.689, 12.733, 8.594], [0.336, 3.911, 12.019], [7.122, 7.253, 13.211], [9.777, 8.273, 6.454], [6.227, 1.036, 3.006], [0.041, 5.138, 8.566], [2.555, 4.368, 3.173], [6.058, 10.432, 11.468], [6.768, 8.245, 8.16], [12.767, 1.969, 9.74], [2.067, 2.176, 9.358], [11.649, 2.144, 6.069], [10.802, 4.506, 2.333], [9.382, 7.863, 10.773], [6.497, 5.586, 10.061], [12.241, 5.626, 5.441], [9.774, 11.13, 3.082], [11.397, 10.353, 9.742], [0.666, 7.597, 11.953], [3.964, 12.863, 1.649], [9.361, 10.708, 12.697], [2.24, 0.688, 4.062], [9.61, 13.513, 10.438], [11.488, 5.242, 11.018], [2.637, 2.008, 0.708], [12.732, 6.173, 14.289], [6.401, 4.429, 4.211], [3.765, 8.836, 13.422], [14.233, 9.727, 8.02], [1.291, 7.788, 1.437], [5.068, 12.866, 5.711], [12.328, 13.289, 7.88], [0.415, 13.73, 1.078], [3.081, 5.785, 10.243], [6.611, 10.358, 0.93], [3.917, 5.282, 6.468], [8.468, 7.574, 2.27]], "Sb": [[7.518, 13.456, 2.186], [11.138, 11.859, 6.101], [2.871, 9.132, 4.33], [0.204, 1.831, 0.362], [7.458, 7.991, 5.778], [9.878, 4.637, 0.065], [11.316, 12.759, 2.064], [4.752, 3.166, 5.415], [6.819, 11.636, 6.867], [8.027, 2.719, 3.494], [8.935, 10.17, 10.219], [14.255, 10.961, 11.544], [12.972, 5.755, 2.438], [8.469, 6.561, 8.868], [4.26, 0.172, 7.403], [7.396, 3.954, 11.647], [5.295, 7.963, 11.634], [10.154, 9.192, 1.483], [12.025, 5.916, 8.721], [2.526, 11.111, 0.768]], "Te": [[5.335, 13.224, 9.67], [0.811, 7.393, 5.303], [12.23, 8.447, 3.206], [7.463, 3.539, 0.836], [2.161, 12.556, 12.565], [3.693, 9.583, 7.035], [6.479, 1.984, 7.338], [12.601, 13.576, 4.422], [13.207, 10.241, 14.073], [8.955, 2.712, 9.549], [4.958, 6.808, 2.264], [10.941, 2.115, 13.321], [7.099, 13.72, 13.477], [1.064, 11.306, 4.474], [8.856, 13.587, 5.993], [5.058, 2.535, 11.783]]}}, "run_times": ["melt and quench on a learned NEP in LAMMPS, and an anneal on PET-MAD-S 1.6, 6 runs (100 atoms): 692 to 1,463 s each on 4 vCPUs (AMD EPYC, Intel Xeon).", "r²SCAN+rVV10 relaxation in VASP, 6 runs (100 atoms): 647 to 1,716 s each on 16 vCPUs (AMD EPYC, Intel Xeon).", "r²SCAN response to a field in VASP, 4 runs (100 atoms): 1,034 to 3,079 s each on 16 vCPUs (AMD EPYC, Intel Xeon).", "r²SCAN+rVV10 force constants in VASP, 3 runs (100 atoms): 581 to 1,011 s each on 16 vCPUs (AMD EPYC, Intel Xeon).", "r²SCAN+rVV10 elastic constants in VASP, 5 runs (100 atoms): 947 to 1,318 s each on 16 vCPUs (AMD EPYC, Intel Xeon).", "HSE06 levels in VASP, 4 runs (100 atoms): 208 to 229 s each on 16 vCPUs (AMD EPYC).", "r²SCAN optical spectrum in VASP, 4 runs (100 atoms): 644 to 836 s each on 16 vCPUs (AMD EPYC, Intel Xeon).", "r²SCAN+rVV10 force constants in VASP, with no result: 266 s on 16 vCPUs (Intel Xeon).", "r²SCAN+rVV10 elastic constants in VASP, with no result: 1,709 s on 16 vCPUs (AMD EPYC)."]}